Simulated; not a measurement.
{"material": "amorphous SiO₂/largely crystalline HfO₂ with an oxide layer of 50% Al and 50% B", "family": "dipole layers between amorphous silica and largely crystalline hafnia", "design": {"dopant": "Al", "codopant": "B", "share": 50}, "added_cations_1e14_per_cm2": {"Al": 3.63, "B": 3.63}, "method": "Learned potentials made this structure. NEP89 quenched the two films, and PET-MAD relaxed them, and then, with every mass set to 25 u, melted the middle of the stack at 5000 K, held it at 3200 K for 4.5 ps, cooled it to 1400 K in 9 ps and then to 100 K, and relaxed it. r²SCAN at 500 eV (PAW, Γ point, dipole correction) then relaxed it for up to 12 steps, towards 0.12 eV/Å. Atoms tagged 0 stayed where the potentials put them, and those tagged 2 moved as one body. The undoped stacks' and crystalline oxides' values were calculated beforehand in the DFT code, with the same PAW files. A threshold shift is the vacuum step of a blank, which is the same stack with a layer of HfO₂, less this stack's.", "check_against_measurements": "This method missed its check: for six elements, differences between mean shifts were 0.32 V off, where 0.25 was allowed and predicting no change gives 0.44. That supports a large change's direction, and not its size. The other quantities are unchecked. Measured with Al alone, in other stacks: +40 mV for each 10¹⁴/cm² (Suarez-Segovia et al., IEEE Electron Device Letters), and +0.12 V for 0.56 nm of its oxide (Zheng et al., IEEE Transactions on Electron Devices, 2022). No measured shift was compared for B.", "limits": "There is no silicon channel, gate metal or fixed charge, and the layer was put at the interface by hand. The potentials have no explicit long-range electrostatics. PET-MAD's energies favour large dipoles more than r²SCAN's do, so it probably exaggerates differences between layers. The slab's free faces can set its gap. The melt's height is fixed by an assumed volume for each oxide, which the added thickness mostly repeats.", "note": "This is one small glass. Its step scatters from glass to glass by 0.6 to 1.2 V, depending on the layer, so only the mean of many is a prediction. A state's shares are as the DFT code divides it among the atoms, and another division would give other shares.", "zero_of_the_shifts": "The blank only adds HfO₂ to HfO₂, which should shift nothing, yet its vacuum step lies 0.26 ± 0.05 V from that of the stack with no layer, for an unknown cause. So the zero of these shifts is unsure by about that much, and those from the blank were mostly more negative than the measured ones.", "threshold_shift_of_all_cells_V": {"mean": 0.003, "standard_error": 0.094, "cells": 128, "mean_from_the_stack_with_no_layer": 0.268}, "r2SCAN": {"vacuum_step_hafnia_less_silica_eV": -3.014, "slab_gap_eV": 2.999, "highest_filled_state_shares": {"O": 0.95, "Si": 0.03, "Hf": 0.0, "B": 0.01, "Al": 0.0}, "lowest_empty_state_shares": {"O": 0.39, "Si": 0.0, "Hf": 0.61, "B": 0.0, "Al": 0.0}, "threshold_shift_V": 1.998, "largest_force_left_eV_per_angstrom": 0.084, "dopants": {"Al": {"effective_coordination_number": 3.88, "oxygen_bond_angstrom": 1.775, "share_of_its_oxygens_on_Si": 0.6, "share_of_its_oxygens_on_Hf": 0.47}, "B": {"effective_coordination_number": 2.93, "oxygen_bond_angstrom": 1.363, "share_of_its_oxygens_on_Si": 0.36, "share_of_its_oxygens_on_Hf": 0.45}}, "Si_O_Si_bridges": 41, "oxygens_on_one_Si": 14, "O_O_bonds": 0}, "structure_from_the_learned_potentials": {"cell_angstrom": [10.5, 10.5, 29.0], "elements": "O Si O O O Si Si Si Si O O Si O O O O Si O O O O O O Si O Si O O O O O Si O O O O Si O O Si O O Si O Si Si O O O Si Si Si Si O Si Si O Si O O O Si Si O O O O O O O O O O Hf O O O Hf Hf Hf O O O Hf O O O O Hf Hf Hf Hf O Hf Hf O O O O O Hf Hf O O O Hf Hf Hf O O O O O O O Hf O O O O O O O Hf O O Hf Hf Hf O O Hf O O O O Hf O O O O O O Hf O B O B O Al O Al O Al O B B O O O O Al O O", "tags": "10011101111111000001100011010111011110101011100001010001110100000111000122221112212121111111212211222121222122221112111221121212211122112211221211111111111111111111", "positions_angstrom": [[2.256, 10.22, 12.286], [4.524, 10.298, 6.119], [1.972, 4.996, 6.665], [3.571, 0.112, 10.16], [2.722, 6.179, 11.262], [3.913, 3.169, 12.629], [3.104, 3.962, 7.235], [0.652, 5.105, 16.238], [5.773, 7.482, 10.509], [0.869, 8.733, 10.471], [7.37, 7.374, 10.53], [1.007, 9.195, 12.039], [4.25, 1.647, 12.188], [10.038, 1.902, 11.251], [4.598, 0.019, 7.757], [3.506, 0.895, 5.456], [0.924, 6.164, 7.13], [7.426, 4.479, 6.512], [9.435, 8.549, 8.829], [9.733, 6.648, 10.793], [7.451, 2.513, 10.23], [1.912, 10.171, 7.06], [0.801, 6.593, 8.699], [9.848, 1.529, 6.463], [10.065, 5.509, 15.172], [8.271, 6.378, 11.474], [3.828, 8.836, 5.895], [8.208, 1.047, 12.48], [4.62, 3.964, 6.568], [0.005, 1.952, 13.924], [3.972, 3.983, 11.213], [10.458, 7.609, 9.697], [3.237, 8.404, 8.413], [5.118, 3.755, 13.562], [7.017, 4.031, 18.047], [2.533, 5.828, 14.046], [3.709, 0.211, 11.783], [7.57, 10.186, 7.712], [8.3, 6.501, 13.08], [2.565, 8.672, 6.939], [3.78, 7.743, 16.593], [9.697, 3.078, 6.87], [8.471, 1.48, 10.922], [4.928, 6.23, 9.909], [5.6, 4.155, 15.04], [2.15, 1.126, 6.339], [9.974, 0.565, 7.776], [9.91, 5.659, 6.746], [6.497, 2.114, 7.099], [3.682, 5.228, 10.223], [7.138, 0.727, 6.529], [9.864, 1.125, 12.74], [8.919, 4.444, 7.218], [8.658, 4.427, 8.836], [4.135, 9.626, 9.042], [7.379, 4.06, 9.755], [5.381, 8.83, 9.717], [2.482, 6.808, 12.784], [6.092, 4.233, 8.714], [10.283, 10.045, 12.63], [2.488, 2.455, 7.234], [8.942, 10.105, 8.594], [6.124, 3.7, 7.171], [1.508, 7.546, 6.456], [8.492, 1.073, 5.684], [7.557, 4.936, 11.096], [8.524, 0.152, 10.026], [3.577, 7.939, 13.352], [3.309, 4.565, 8.7], [6.03, 0.002, 5.583], [0.724, 1.404, 5.606], [2.558, 3.081, 13.453], [3.573, 2.662, 21.726], [5.323, 3.778, 22.008], [0.076, 5.188, 21.526], [5.316, 5.149, 23.477], [2.118, 6.631, 19.412], [7.266, 0.146, 19.351], [6.979, 5.368, 19.478], [7.076, 1.195, 23.117], [7.074, 10.438, 21.535], [8.835, 9.31, 19.886], [1.822, 10.399, 23.489], [5.293, 2.738, 18.164], [7.07, 7.912, 21.718], [5.292, 3.908, 19.939], [1.713, 9.321, 19.86], [9.427, 9.977, 17.565], [2.133, 8.071, 17.973], [3.36, 0.277, 19.447], [0.083, 5.797, 19.443], [1.898, 2.873, 18.126], [3.561, 5.189, 21.526], [8.864, 2.941, 18.153], [8.826, 3.777, 22.01], [8.82, 5.152, 23.478], [8.179, 7.203, 16.184], [3.541, 1.68, 17.993], [8.828, 10.399, 23.487], [5.323, 10.4, 23.49], [5.32, 9.03, 22.018], [3.696, 5.373, 19.462], [3.57, 10.438, 21.534], [7.115, 1.467, 17.68], [0.075, 2.662, 21.728], [3.566, 6.44, 23.111], [1.824, 3.779, 22.014], [0.086, 0.214, 19.287], [0.075, 10.44, 21.53], [0.069, 7.914, 21.721], [5.327, 2.342, 23.537], [1.816, 7.592, 23.541], [8.962, 4.155, 19.854], [5.348, 6.459, 19.215], [0.11, 1.902, 17.918], [3.574, 1.193, 23.117], [7.384, 2.35, 14.463], [3.67, 4.142, 17.932], [6.709, 8.998, 18.152], [1.826, 2.342, 23.544], [5.321, 7.59, 23.539], [8.56, 6.586, 19.269], [8.357, 10.346, 15.524], [7.068, 6.442, 23.106], [1.824, 6.238, 16.581], [7.066, 5.188, 21.522], [6.734, 0.942, 15.729], [8.821, 9.03, 22.014], [0.075, 1.191, 23.118], [8.824, 1.398, 19.602], [2.048, 1.191, 15.769], [8.604, 8.063, 17.867], [7.077, 2.663, 21.723], [8.816, 7.592, 23.538], [5.35, 10.112, 16.031], [1.747, 4.123, 19.787], [1.819, 9.03, 22.014], [3.569, 7.913, 21.727], [10.493, 4.697, 17.762], [1.711, 1.431, 19.721], [1.82, 5.15, 23.488], [8.824, 2.343, 23.544], [5.384, 0.97, 19.563], [0.069, 6.444, 23.111], [0.111, 7.533, 18.207], [1.353, 0.17, 16.254], [0.24, 10.172, 15.59], [9.517, 10.202, 16.171], [5.466, 2.851, 16.087], [5.078, 8.876, 17.224], [1.436, 3.678, 16.026], [3.352, 6.321, 15.533], [3.976, 9.074, 18.626], [1.494, 2.468, 14.653], [5.447, 7.488, 12.099], [4.643, 8.408, 12.668], [7.956, 3.323, 15.179], [4.834, 9.731, 12.425], [1.646, 10.066, 17.496], [7.289, 4.613, 15.018], [4.838, 5.423, 15.622], [8.468, 6.13, 14.789], [1.158, 7.759, 12.791], [8.849, 3.134, 16.158]]}, "structure_after_r2SCAN": {"cell_angstrom": [10.5, 10.5, 29.0], "elements": "O Si O O O Si Si Si Si O O Si O O O O Si O O O O O O Si O Si O O O O O Si O O O O Si O O Si O O Si O Si Si O O O Si Si Si Si O Si Si O Si O O O Si Si O O O O O O O O O O Hf O O O Hf Hf Hf O O O Hf O O O O Hf Hf Hf Hf O Hf Hf O O O O O Hf Hf O O O Hf Hf Hf O O O O O O O Hf O O O O O O O Hf O O Hf Hf Hf O O Hf O O O O Hf O O O O O O Hf O B O B O Al O Al O Al O B B O O O O Al O O", "tags": "10011101111111000001100011010111011110101011100001010001110100000111000122221112212121111111212211222121222122221112111221121212211122112211221211111111111111111111", "positions_angstrom": [[2.182, 10.214, 12.301], [4.524, 10.298, 6.119], [1.972, 4.996, 6.665], [3.547, 0.077, 10.186], [2.634, 6.144, 11.188], [3.742, 3.11, 12.506], [3.104, 3.962, 7.235], [0.435, 5.088, 16.0], [5.74, 7.452, 10.472], [0.883, 8.724, 10.44], [7.328, 7.309, 10.392], [0.949, 9.191, 11.999], [4.228, 1.582, 12.242], [9.895, 1.889, 11.23], [4.598, 0.019, 7.757], [3.506, 0.895, 5.456], [0.924, 6.164, 7.13], [7.426, 4.479, 6.512], [9.435, 8.549, 8.829], [9.719, 6.651, 10.762], [7.362, 2.488, 10.18], [1.912, 10.171, 7.06], [0.801, 6.593, 8.699], [9.848, 1.529, 6.463], [9.832, 5.495, 14.963], [8.235, 6.372, 11.372], [3.828, 8.836, 5.895], [8.063, 0.944, 12.407], [4.62, 3.964, 6.568], [-0.251, 1.931, 13.87], [3.81, 3.878, 11.089], [10.455, 7.607, 9.672], [3.237, 8.404, 8.413], [4.844, 3.884, 13.409], [6.722, 3.972, 17.768], [2.267, 5.697, 13.919], [3.652, 0.158, 11.806], [7.57, 10.186, 7.712], [8.176, 6.604, 12.954], [2.565, 8.672, 6.939], [3.488, 7.775, 16.356], [9.697, 3.078, 6.87], [8.348, 1.442, 10.873], [4.874, 6.2, 9.928], [5.369, 4.22, 14.872], [2.15, 1.126, 6.339], [9.974, 0.565, 7.776], [9.91, 5.659, 6.746], [6.497, 2.114, 7.099], [3.621, 5.2, 10.185], [7.138, 0.727, 6.529], [9.702, 1.062, 12.672], [8.919, 4.444, 7.218], [8.658, 4.427, 8.836], [4.135, 9.626, 9.042], [7.371, 4.043, 9.73], [5.36, 8.826, 9.737], [2.352, 6.721, 12.697], [6.092, 4.233, 8.714], [10.193, 10.01, 12.556], [2.488, 2.455, 7.234], [8.942, 10.105, 8.594], [6.124, 3.7, 7.171], [1.508, 7.546, 6.456], [8.492, 1.073, 5.684], [7.565, 4.895, 11.085], [8.468, 0.105, 10.018], [3.555, 7.701, 13.366], [3.309, 4.565, 8.7], [6.03, 0.002, 5.583], [0.724, 1.404, 5.606], [2.344, 2.966, 13.244], [3.262, 2.571, 21.428], [5.012, 3.688, 21.709], [-0.234, 5.098, 21.228], [5.006, 5.058, 23.178], [1.823, 6.564, 19.16], [6.965, 0.091, 19.048], [6.67, 5.305, 19.184], [6.765, 1.105, 22.819], [6.763, 10.348, 21.237], [8.533, 9.241, 19.607], [1.511, 10.308, 23.191], [5.001, 2.668, 17.88], [6.76, 7.822, 21.42], [4.988, 3.831, 19.648], [1.413, 9.246, 19.59], [9.11, 9.931, 17.297], [1.844, 8.015, 17.733], [3.063, 0.222, 19.167], [-0.211, 5.732, 19.169], [1.61, 2.794, 17.827], [3.251, 5.098, 21.228], [8.562, 2.864, 17.866], [8.516, 3.686, 21.712], [8.509, 5.061, 23.179], [7.904, 7.188, 15.97], [3.258, 1.615, 17.726], [8.518, 10.309, 23.189], [5.013, 10.309, 23.192], [5.01, 8.939, 21.719], [3.386, 5.291, 19.168], [3.26, 10.347, 21.235], [6.837, 1.413, 17.386], [-0.235, 2.571, 21.43], [3.256, 6.35, 22.813], [1.513, 3.689, 21.716], [-0.215, 0.158, 19.009], [-0.236, 10.349, 21.231], [-0.241, 7.823, 21.423], [5.016, 2.251, 23.239], [1.505, 7.502, 23.243], [8.654, 4.075, 19.568], [5.032, 6.382, 18.944], [-0.192, 1.835, 17.628], [3.264, 1.102, 22.819], [7.063, 2.407, 14.158], [3.371, 4.067, 17.643], [6.409, 8.93, 17.91], [1.515, 2.251, 23.246], [5.011, 7.499, 23.241], [8.259, 6.514, 19.015], [8.097, 10.367, 15.236], [6.758, 6.352, 22.808], [1.594, 6.215, 16.38], [6.755, 5.097, 21.224], [6.466, 0.941, 15.404], [8.511, 8.939, 21.715], [-0.235, 1.1, 22.819], [8.527, 1.332, 19.332], [1.78, 1.165, 15.601], [8.329, 8.014, 17.648], [6.767, 2.572, 21.425], [8.506, 7.501, 23.24], [5.083, 10.138, 15.818], [1.458, 4.041, 19.506], [1.509, 8.939, 21.716], [3.258, 7.822, 21.429], [10.236, 4.65, 17.495], [1.404, 1.363, 19.442], [1.509, 5.059, 23.19], [8.514, 2.252, 23.246], [5.099, 0.915, 19.282], [-0.241, 6.353, 22.813], [-0.18, 7.48, 17.963], [1.074, 0.127, 16.038], [-0.025, 10.126, 15.363], [9.234, 10.171, 15.909], [5.203, 2.861, 15.838], [4.795, 8.872, 16.978], [1.208, 3.656, 15.8], [3.141, 6.347, 15.312], [3.71, 9.019, 18.41], [1.275, 2.439, 14.463], [5.456, 7.464, 12.074], [4.587, 8.289, 12.679], [7.676, 3.331, 14.897], [4.699, 9.633, 12.504], [1.356, 10.016, 17.276], [7.05, 4.648, 14.807], [4.635, 5.478, 15.508], [8.248, 6.133, 14.604], [1.111, 7.767, 12.762], [8.546, 3.087, 15.884]]}, "run_times": ["melt and quench of 2 cells with the learned potential PET-MAD, 64 runs (164 atoms): 2,103 to 6,297 s each on 4 vCPUs (AMD EPYC, Intel Xeon).", "r²SCAN relaxation, 128 runs (164 atoms): 118 to 925 s each on 16 vCPUs (AMD EPYC, Intel Xeon).", "HSE06 single point, 4 runs (164 atoms): 369 to 558 s each on 16 vCPUs (AMD EPYC)."]}